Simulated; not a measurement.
{"formula": "C18H14ClN3O3", "space_group": "P-1", "property": "spin–orbit splittings at the band edges", "method": {"name": "r²SCAN with spin–orbit coupling", "program": "dft", "known_error": "In our tests on 11 semiconductors with no atom heavier than tellurium, r²SCAN's split-off energies were typically 5% under the measured ones (in Carrier and Wei, arXiv:cond-mat/0403409), while its gaps are usually too narrow, and its spin splittings have had only one test against measurement (Sakano et al., arXiv:1205.3005)."}, "notes": ["The bands, and so the gap, were made self-consistent with spin–orbit coupling, with no atom moved.", "The crystal has an inversion, which with time reversal keeps every level twofold, so no band's spins are split.", "Coordinates of k are in the reciprocal axes of the conventional cell.", "The remaining notes are on the crystal's structure and ground state.", "In a crystal of molecules, the gap in r²SCAN+rVV10 was typically 35 to 45% narrower than by G₀W₀ in our tests."], "values": {"r²SCAN_gap_without_the_coupling_eV": 3.38, "r²SCAN_gap_with_the_coupling_eV": 3.38, "valence_top_at": "zone-boundary point k = (0, 0.5, 0)", "conduction_bottom_at": "zone-boundary point k = (0, 0.5, 0)", "valence_spin_splitting_meV": 0, "valence_spin_splitting_coefficient_α_eV_Å": 0, "conduction_spin_splitting_meV": 0, "conduction_spin_splitting_coefficient_α_eV_Å": 0}, "structure": {"cell": {"a": 8.229, "b": 8.814, "c": 11.682, "alpha": 75.8, "beta": 69.63, "gamma": 77.71}, "sites": [["C", "2i", 0.0158, 0.0446, 0.3481], ["C", "2i", 0.0616, 0.0833, 0.6461], ["C", "2i", 0.0878, 0.8084, 0.64], ["C", "2i", 0.1831, 0.2367, 0.3407], ["C", "2i", 0.1783, 0.0992, 0.9327], ["C", "2i", 0.1779, 0.2607, 0.8941], ["C", "2i", 0.2001, 0.0626, 0.333], ["C", "2i", 0.2346, 0.0219, 0.0337], ["C", "2i", 0.2405, 0.0601, 0.632], ["C", "2i", 0.2396, 0.3403, 0.9561], ["C", "2i", 0.2649, 0.7829, 0.626], ["C", "2i", 0.2932, 0.1004, 0.0982], ["C", "2i", 0.2988, 0.2622, 0.0556], ["C", "2i", 0.2956, 0.7736, 0.1543], ["C", "2i", 0.3398, 0.912, 0.6231], ["C", "2i", 0.3412, 0.0153, 0.2131], ["C", "2i", 0.3635, 0.8389, 0.2201], ["C", "2i", 0.4416, 0.7344, 0.303], ["H", "2i", 0.0114, 0.7991, 0.3506], ["H", "2i", 0.0411, 0.5905, 0.6175], ["H", "2i", 0.1345, 0.3229, 0.8153], ["H", "2i", 0.1353, 0.0321, 0.885], ["H", "2i", 0.2223, 0.409, 0.4738], ["H", "2i", 0.2432, 0.9929, 0.4117], ["H", "2i", 0.2482, 0.5891, 0.1037], ["H", "2i", 0.3022, 0.1595, 0.6264], ["H", "2i", 0.2996, 0.4257, 0.5717], ["H", "2i", 0.3429, 0.6684, 0.6165], ["H", "2i", 0.3512, 0.3252, 0.1006], ["H", "2i", 0.3192, 0.5355, 0.2342], ["H", "2i", 0.4638, 0.05, 0.2089], ["H", "2i", 0.4783, 0.8949, 0.612], ["O", "2i", 0.1887, 0.4383, 0.5548], ["O", "2i", 0.2268, 0.8615, 0.0659], ["O", "2i", 0.3016, 0.3071, 0.3349], ["N", "2i", 0.0146, 0.3016, 0.3561], ["N", "2i", 0.2854, 0.6207, 0.1673], ["N", "2i", 0.4916, 0.3554, 0.6299], ["Cl", "2i", 0.2441, 0.5426, 0.9056]], "relaxed_in": "r²SCAN+rVV10", "starting_structure": "a measured one from the Crystallography Open Database"}, "ground_state": {"method": "r²SCAN+rVV10", "program": "dft", "energy_above_hull_meV_per_atom": 249, "magnetic_order": "none"}, "notes_on_the_results": {"notes": ["Without the coupling, neither edge is a threefold level that lies clear of the other bands, so no split-off energy is given.", "The remaining notes are on the crystal's structure and ground state.", "Its volume ends 8% smaller than in the measured structure from which it began. The calculation leaves out thermal and zero-point expansion."]}, "run_times": {"this_property": ["r²SCAN single point, 2 runs (78 atoms): 9 s (18 k-points) and 38 s (60 k-points) on 16 vCPUs.", "r²SCAN single point with band energies, 3 runs (78 atoms, 18 k-points): from 10 s (bands at 15 k-points) to 56 s (bands at 94 k-points) on 16 vCPUs, summing to 81 s.", "r²SCAN+SOC single point with band energies (78 atoms, 18 k-points, with a search for the band edges over many further k-points): 34 s on 16 vCPUs (AMD EPYC).", "Together these used 43 vCPU-minutes."]}}